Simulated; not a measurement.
{"property": "core-level binding energies and their shifts (XPS)", "surface": "α-cristobalite SiO₂(101) with 2.4 OSiMe₃ and 2.4 OH per nm²", "species": "Sn(NMe2)4 (tetrakis(dimethylamido)tin), adsorbed whole. No atom of it is within bonding distance of the surface. It accepts 1 hydrogen bond.", "structure_from": "r²SCAN+rVV10 in our DFT code relaxed it, after a search with a learned potential. It's the lowest structure found in which the adsorbate stays whole, but the search also met a lower product of a reaction. In that functional it lies at -0.85 eV from the clean slab and the free adsorbate.", "series": ["Core levels after adsorption of the compounds M(NMe2)4 on α-cristobalite SiO₂(101) with 2.4 OSiMe₃ and 2.4 OH per nm², changing the central atom M", "Core levels after adsorption of Sn(NMe2)4 on the metals, nitrides and oxides that meet in selective deposition, changing the surface", "Core levels after adsorption of Sn(NMe2)4 on α-cristobalite SiO₂(101), changing how the surface is ended"], "slab": "The slab was cut from the bulk crystal, with two sheets of tetrahedra. Its lowest layers are held at the bulk's places, and their cut bonds are capped with H. Its top was annealed with the learned potential PET-MAD-S 1.6, and r²SCAN+rVV10 then chose among several forms. SiMe₃ took the place of H in half of the silanols. Here its cell has 64 O, 36 Si, 72 H, 20 C, Sn and 4 N in all, on 1.63 nm², which makes 0.61 of the added species per nm². The groups are crowded, and this is one of several ways to place them.", "definition": "A binding energy is the energy that takes one electron out of that atom's core shell, with the other electrons relaxed and the nuclei held, as in the main line of an X-ray photoelectron spectrum (XPS). It counts from the clean face's vacuum level, with the substrate's own lines held where they are on the clean face, as spectra are aligned in practice. A measured spectrum counts from the sample's Fermi level, and so lies several eV lower, so it's the distances between the lines here, the substrate's included, that compare with one. A shift is this line less the other, so that a positive one is a higher binding energy. Its initial-state part is the change in the depth of the shell's Kohn–Sham level without a hole, and its final-state part is the rest, which is negative where the hole is better screened. Satellites, multiplets and vibrations are left out.", "method": "Plane-wave PAW DFT in VASP 6.6.1, in r²SCAN, HSE06 and PBEsol, all on that one structure, with a cutoff of 450 eV, real-space projectors, Gaussian smearing of 0.05 eV, the Γ point, and the Coulomb kernel cut off across the vacuum. The PAW files are O, Si_GW, H, C, Sn_d and N_GW. Each energy is the difference of two self-consistent total energies, with and without the hole (ΔSCF). The hole is spherical and has no spin, and the rest of the core is frozen. The runs have no spin. The electron leaves the slab. Our own classical correction turns the thin slab, with a hole in every cell, into a thick solid with one hole. It treats the hole as a charge in a layered dielectric (after Komsa and Pasquarello, Phys. Rev. Lett. 110, 095505, 2013), whose permittivity is the slab's own answer to a field in r²SCAN. With a hole the bands' fillings are held, with few or no empty bands, so VASP's warnings of too few bands and of their order are expected. The energy is minimised until a step gains under 3 meV, or for at most 16 steps (twice, if those still gain over 30), in PBEsol from the ground state's orbitals, and then in each other functional from the last one's. That aims at the state which grows out of the ground state, though where the hole pulls an empty level down, electrons can drift into it. Charges are Bader's, from critic2, and count the hole's own. They're only a rough guide to a shift, since a hole makes its atom's basin swell, and the border between two atoms of one element moves easily. So a species' gain of Bader electrons overstates what the hole draws from the slab, most of all where its atom is bonded to the surface. A bond here is a distance within about 0.4 Å of the sum of two covalent radii.", "scale": "The calculation gives only differences, so each functional is made to match one measured line of each element, which no shift depends on: Sn 3d5/2 at 484.9 eV from the Fermi level in white tin (as given by the X-Ray Data Booklet), with HSE06 made to match r²SCAN on SnMe4 gas instead; N 1s at 405.52 eV in NH3 gas (as given by Jana and Herbert, 2023); C 1s at 290.84 eV in CH4 gas (as given by Wang and Chong, 2025); O 1s at 539.9 eV in H2O gas (as given by Ozaki et al., 2016); Si 2p3/2 at 107.1 eV in SiH4 gas (our estimate from the 107.3 eV that Ozaki et al., 2016 give for Si 2p, which we take for the doublet's centre). ", "known_errors": "Our lab check was on OH, water and small molecules on oxides, half of them on TiO₂. r²SCAN missed 14 measured shifts between two lines of one element in one sample by 0.30 eV on average, or 11% of their mean size (HSE06 by 0.31 eV and PBEsol by 0.29 eV), and by 1.1 at most, and had the right sign in 14 of the 14 of 0.2 eV or more. It missed 4 distances between lines of unlike elements by 0.34 eV on average, or 0.16% (HSE06 by 0.26 eV and PBEsol by 0.53 eV), and by 0.5 at most. That met our own marks. It had no case like this one, with such a species on this sort of substrate, so these values' errors may be larger. The scale of Sn is set in a metallic crystal, and carries over to other materials less well. On such scales r²SCAN's binding energies of gases were off from measurements by -0.1 to +0.1 eV for Sn, -1.2 to -0.3 eV for Ti, -1.1 to -0.3 eV for Cr, +0.3 to +0.4 eV for Fe and +0.2 to +0.9 eV for Co (at most 0.3%), and no other element was tested. A distance between such a line and another element's has that error too, and shifts between like compounds should be surer. On the molecules by which we chose the PAW files, r²SCAN's shifts differed on average from those of all-electron PySCF, whose whole core relaxes, by 0.03 eV for Sn (1%; 5 molecules; 0.17 eV in the final-state part alone), 0.04 eV for N (1%; 8 molecules; 0.02 eV in the final-state part alone), 0.05 eV for C (1%; 10 molecules; 0.03 eV in the final-state part alone), 0.03 eV for O (2%; 8 molecules; 0.05 eV in the final-state part alone) and 0.18 eV for Si (7%; 6 molecules; 0.11 eV in the final-state part alone). In tests on a few insulators and semiconductors, a line moved by 0.03 eV on average and 0.16 at most with the holes twice as far apart, at the same coverage (21 holes, in PBEsol); by 0.03 eV on average and 0.10 at most with a thicker slab (9 holes, in PBEsol); by 0.01 eV on average and 0.08 at most with a finer k-mesh (15 holes, in PBEsol); by 0.03 eV on average and 0.13 at most with a cutoff of 600 eV and exact projectors (9 holes, in r²SCAN). Between our thin slabs of one compound, the distance of the substrate's own lines from each other varies by up to about 0.4 eV (0.7 in SrTiO₃). No shift of a surface species from a free molecule was checked against measurements, and such a one also has the error of the face's vacuum level. The lines are for this coverage, and include the field of the species in the other cells. In three PBEsol tests outside metals, a quarter of the coverage moved a line by 0.14 to 0.37 eV, or 14 to 27% of the species' change to the vacuum level. A line also depends on its structure: bonds 0.02 Å shorter moved one molecule's Hf 4f by 0.22 eV.", "substrate": {"about": "Its own lines are of a hole on one atom near the clean slab's middle, which is only 7 Å under its outermost atoms, moved by their initial-state shifts to the mean of that element's atoms there.", "binding_energy_eV": {"Si 2p3/2": {"r²SCAN": 107.84, "HSE06": 107.87, "PBEsol": 107.58}, "O 1s": {"r²SCAN": 537.27, "HSE06": 537.23, "PBEsol": 537.22}}, "electronic_permittivity_in_the_slab's_middle_in_r²SCAN": 2.2, "change_of_the_vacuum_level_from_the_clean_face's_in_r²SCAN_eV": -0.2}, "lines": [{"line": "Sn 3d5/2", "atom": "Sn1", "which_is": "Sn in Sn(NMe2)4 (which has no bond to the surface), bonded to 4 N", "atoms_like_it_with_itself": 1, "bond_lengths_ang": {"N": [2.03, 2.03, 2.04, 2.08]}, "height_over_the_clean_face's_outermost_heavy_atom_ang": 0.7, "binding_energy_eV": {"r²SCAN": 491.21, "HSE06": 491.31, "PBEsol": 491.01}, "shifts": [{"from": "free Sn(NMe2)4's Sn bonded to 4 N", "eV": {"r²SCAN": -0.27, "HSE06": -0.27, "PBEsol": -0.32}, "initial-state_part_in_r²SCAN_eV": 0.42, "final-state_part_in_r²SCAN_eV": -0.69}], "in_r²SCAN": {"bader_charge_without_and_with_the_hole_e": [2.08, 2.27], "species'_gain_of_bader_electrons_with_the_hole": 0.09, "correction_for_the_hole's_images_already_included_eV": 2.37}}, {"line": "N 1s", "atom": "N2", "which_is": "N in Sn(NMe2)4 (which has no bond to the surface), bonded to 2 C and Sn", "atoms_like_it_with_itself": 3, "bond_lengths_ang": {"C": [1.44, 1.45], "Sn": [2.04]}, "height_over_the_clean_face's_outermost_heavy_atom_ang": 2.2, "binding_energy_eV": {"r²SCAN": 402.84, "HSE06": 402.91, "PBEsol": 402.95}, "shifts": [{"from": "free Sn(NMe2)4's N bonded to 2 C and Sn", "eV": {"r²SCAN": -0.54, "HSE06": -0.53, "PBEsol": -0.6}, "initial-state_part_in_r²SCAN_eV": 0.19, "final-state_part_in_r²SCAN_eV": -0.73}], "in_r²SCAN": {"bader_charge_without_and_with_the_hole_e": [-1.28, -1.18], "species'_gain_of_bader_electrons_with_the_hole": 0.08, "range_of_the_like_atoms'_initial-state_shifts_from_this_one_eV": [-0.07, 0.03], "correction_for_the_hole's_images_already_included_eV": 2.46}}, {"line": "N 1s", "atom": "N3", "which_is": "N in Sn(NMe2)4 (which has no bond to the surface), bonded to 2 C and Sn", "atoms_like_it_with_itself": 1, "bond_lengths_ang": {"C": [1.47, 1.47], "Sn": [2.08]}, "hydrogen_bonds": ["accepted from O, 1.73 Å from the H"], "height_over_the_clean_face's_outermost_heavy_atom_ang": -1.1, "binding_energy_eV": {"r²SCAN": 403.32, "HSE06": 403.38, "PBEsol": 403.44}, "shifts": [{"from": "free Sn(NMe2)4's N bonded to 2 C and Sn", "eV": {"r²SCAN": -0.06, "HSE06": -0.06, "PBEsol": -0.1}, "initial-state_part_in_r²SCAN_eV": 0.8, "final-state_part_in_r²SCAN_eV": -0.86}], "in_r²SCAN": {"bader_charge_without_and_with_the_hole_e": [-1.25, -1.19], "species'_gain_of_bader_electrons_with_the_hole": 0.11, "correction_for_the_hole's_images_already_included_eV": 2.27}}, {"line": "C 1s", "atom": "C4", "which_is": "C in Sn(NMe2)4 (which has no bond to the surface), bonded to 3 H and N", "atoms_like_it_with_itself": 1, "bond_lengths_ang": {"H": [1.09, 1.09, 1.1], "N": [1.46]}, "height_over_the_clean_face's_outermost_heavy_atom_ang": -1.0, "binding_energy_eV": {"r²SCAN": 289.75, "HSE06": 289.77, "PBEsol": 289.69}, "shifts": [{"from": "free Sn(NMe2)4's C bonded to 3 H and N", "eV": {"r²SCAN": -1.22, "HSE06": -1.22, "PBEsol": -1.26}, "initial-state_part_in_r²SCAN_eV": -0.29, "final-state_part_in_r²SCAN_eV": -0.93}], "in_r²SCAN": {"bader_charge_without_and_with_the_hole_e": [0.37, -0.77], "species'_gain_of_bader_electrons_with_the_hole": 0.06, "correction_for_the_hole's_images_already_included_eV": 2.27}}, {"line": "C 1s", "atom": "C5", "which_is": "C in Sn(NMe2)4 (which has no bond to the surface), bonded to 3 H and N", "atoms_like_it_with_itself": 7, "bond_lengths_ang": {"H": [1.09, 1.1, 1.1], "N": [1.45]}, "height_over_the_clean_face's_outermost_heavy_atom_ang": 1.3, "binding_energy_eV": {"r²SCAN": 290.47, "HSE06": 290.49, "PBEsol": 290.4}, "shifts": [{"from": "free Sn(NMe2)4's C bonded to 3 H and N", "eV": {"r²SCAN": -0.5, "HSE06": -0.5, "PBEsol": -0.55}, "initial-state_part_in_r²SCAN_eV": 0.21, "final-state_part_in_r²SCAN_eV": -0.71}], "in_r²SCAN": {"bader_charge_without_and_with_the_hole_e": [0.34, -0.77], "species'_gain_of_bader_electrons_with_the_hole": 0.06, "range_of_the_like_atoms'_initial-state_shifts_from_this_one_eV": [-0.07, 0.16], "correction_for_the_hole's_images_already_included_eV": 2.38}}], "agreement_of_the_functionals": {"shifts_whose_sign_they_agree_on": 4, "shifts_whose_sign_they_disagree_on": 0, "other_shifts_within_0.1_eV_of_zero_in_one_or_more": 1, "their_mean_span": "0.05 eV, or 10% of the shifts' mean size"}, "clean_face's_top_atoms'_binding_energies_in_r²SCAN_eV": ["C bonded to 3 H and Si, 0.0 Å deep: 289.00", "C bonded to 3 H and Si, 0.8 Å deep: 288.84", "C bonded to 3 H and Si, 1.9 Å deep: 288.60"], "structure": {"about": "In Å, with z along the outward normal. The atoms with lines are numbered, and the rest of the species and the slab's nearest atoms follow.", "cell_ang": [[12.857, 0.0, 0.0], [-2.052, 12.692, 0.0], [0.0, 0.0, 26.0]], "atoms": ["Sn1 0.00 0.00 0.00", "N2 -0.68 -1.31 1.42", "N3 0.45 -0.87 -1.83", "C4 -1.52 1.89 -1.79", "C5 -2.10 2.04 0.54", "N -1.09 1.66 -0.42", "H -3.06 1.52 0.40", "H -2.30 3.12 0.45", "H -1.77 1.85 1.56", "H -0.71 1.69 -2.50", "H -1.79 2.95 -1.92", "H -2.40 1.30 -2.08", "C -0.66 -1.59 -2.47", "C 1.67 -1.68 -1.80", "H -1.51 -0.92 -2.61", "H -1.00 -2.47 -1.91", "H -0.35 -1.94 -3.46", "H 1.91 -2.01 -2.82", "H 2.50 -1.08 -1.43", "H 1.58 -2.58 -1.19", "C -0.67 -0.81 2.78", "C -1.67 -2.34 1.25", "H -0.38 -1.60 3.48", "H 0.04 0.01 2.89", "H -1.66 -0.44 3.10", "H -1.40 -3.22 1.85", "H -1.73 -2.66 0.21", "H -2.68 -2.02 1.56", "C 1.77 1.90 1.52", "N 1.72 0.59 0.90", "C 2.51 -0.39 1.62", "H 1.09 2.59 1.02", "H 2.78 2.32 1.46", "H 1.50 1.87 2.59", "H 2.47 -1.36 1.13", "H 2.19 -0.53 2.66", "H 3.56 -0.07 1.65", "H 0.69 0.15 -3.22", "H -0.12 -3.99 -0.69", "H -4.17 0.97 -3.31", "H 4.36 0.56 -0.33", "H -3.06 -0.94 -0.97", "H -1.25 4.97 -1.00", "H 0.09 3.91 -0.60", "H 2.13 2.92 -1.02", "H 2.51 -4.60 -1.83", "H -3.14 -3.39 -2.15", "H 4.79 2.19 0.19", "H -4.16 -2.16 -0.32", "O 0.77 0.65 -4.08", "H -3.36 -4.24 -0.62", "H -4.42 -0.46 0.04", "H -3.47 4.76 -1.85", "H 3.98 -1.63 -4.13", "H 2.00 1.35 -1.79", "H -0.84 -5.25 0.31", "H -5.05 1.52 -1.89", "O 0.56 -3.87 -5.09", "O -3.09 3.80 -4.13", "H 5.12 -1.01 -2.19", "O 1.51 -1.45 -5.53"]}, "run_times": ["the ground state of a slab in VASP, in PBEsol and then r²SCAN and then HSE06, with its answer to a field (197 atoms): 2,123 s on 16 vCPUs (AMD EPYC).", "a core hole of a slab in VASP, in PBEsol and then r²SCAN and then HSE06, 5 runs (197 atoms): 1,149 to 1,661 s each on 16 vCPUs (AMD EPYC, Intel Xeon)."]}